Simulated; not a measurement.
{"formula": "ZrFeRh4Zn2", "space_group": "P4/mmm", "property": "optical response and colour of a metal", "method": {"name": "r²SCAN", "program": "dft", "known_error": "In our tests on 21 metals, its reflectance near 633 nm missed the measured one by 4 percentage points in the median, but by 19 to 28 in copper, TiN and AuAl₂, and in an earlier test by 38 in VN."}, "notes": ["The spectrum is that of independent particles, without local fields or spin–orbit coupling. The free electrons' damping isn't calculated, but taken as 0.1 eV. The transitions between bands are smeared by 0.1 eV, and their lifetimes, which would smooth peaks and dips, are left out.", "A reflectance is a flat surface's at normal incidence, and the colour is that of its mirror reflection in daylight. They and ε are means over polarisations. The film is free-standing and has that mean ε, and the sunlight is AM1.5G. The sphere is far smaller than the wavelength, and a value for a range is a mean over photon energy. The dip is the lowest clear local minimum from 390 to 750 nm, and its place is only rough.", "These are the figures of the magnetic order that is given, and can change much with that order. The plasma energy and colour can be far off if the moments are false.", "The lowest plasmon is taken as the first energy at which ε₁ rises through zero with an ε₂ under 2, or under 5 if that zero is sharp. The strongest peak of energy loss can lie far higher. Over 8 eV ε₁ often grazes zero, so the plasmon can be many eV wide, and another zero could have counted. Its energy hasn't been tested against measurement.", "The remaining notes are on the crystal's structure and ground state.", "r²SCAN can give a metal moments that are too large, or that the real one lacks, and can choose the wrong order."], "values": {"unscreened_plasma_energy_of_free_electrons_eV": 3.36, "least_unscreened_plasma_energy_over_polarisations_eV": 2.95, "polarisation_of_plasmon_and_onset": "across c", "lowest_plasmon_eV": 13.84, "interband_onset_eV": null, "reflectance_percent": {"450 nm": 57, "550 nm": 52, "633 nm": 53, "650 nm": 54}, "permittivity_at_633_nm": {"ε1": 8.1, "ε2": 25}, "dip_in_reflectance": {"wavelength_nm": 540, "reflectance_percent": 52}, "interband_ε2": {"0.5 eV": 25, "0.75 eV": 36, "1 eV": 34, "1.25 eV": 33, "1.5 eV": 32, "2 eV": 25, "3 eV": 22, "5 eV": 8.0}, "colour_CIELAB": {"L*": 78, "a*": 1, "b*": -3, "C*": 3}, "sunlight_absorbed_by_an_opaque_piece_percent": 44, "daylight_through_a_10_nm_film_percent": 18, "width_of_hyperbolic_range_eV": 0.0, "absorption_of_a_small_sphere_in_water_um2_per_um3": {"400 to 700 nm": 9.8, "700 to 1350 nm": 3.8}, "mean_interband_ε2_from_800_to_2500_nm": 33}, "structure": {"cell": {"a": 4.308, "c": 6.153}, "sites": [["Zr", "1a", 0, 0, 0], ["Fe", "1d", 0.5, 0.5, 0.5], ["Rh", "4i", 0, 0.5, 0.2635], ["Zn", "1b", 0, 0, 0.5], ["Zn", "1c", 0.5, 0.5, 0]], "relaxed_in": "r²SCAN", "starting_structure": "a calculated one from the Open Quantum Materials Database"}, "ground_state": {"method": "r²SCAN", "program": "dft", "energy_above_hull_meV_per_atom": 0, "magnetic_order": "ferromagnetic"}, "notes_on_the_results": {"notes": ["The free electrons' plasma energy is 3.36 eV (3.5 across c and 3.0 along c). The plasmon is given for light polarised across c, where the crystal conducts best. That polarisation's ε₁ first rises through zero at 0.51 eV, but with an ε₂ of 35 that is too damped to count as a plasmon. The lowest zero that is sharp, or has little loss, is the plasmon at 13.84 eV.", "Up to 8 eV, the mean ε₂ of the transitions between bands has a local peak of 36 at 0.8 eV. For light polarised across c, the ε₂ of the transitions between bands is already over 1 at 0.3 eV, the lowest energy that is looked at, so no onset is given. A clear window, in which it stays under 1 just above the plasmon, is looked for only where the plasmon lies under 5 eV.", "At 633 nm, depending on the polarisation, it reflects 55% across c and 51% along c, a contrast of 4 points.", "The absorption of a small sphere of it in water has no strong, clear peak between 0.5 and 5 eV, but rises to 66 μm² per μm³ by 5 eV. The sphere's plasmon needs ε₁ near −3.5 and a small ε₂.", "From 2.71 eV to 3.03 eV, ε₁ is negative for one polarisation and positive for another, and that is the widest of several such stretches. But to count as hyperbolic it has to be larger in size than ε₂ in both, and no such range is 0.05 eV wide. Within that stretch it comes nearest at 2.88 eV, where ε is 1.2 + 21i across c and −3.0 + 25i along c."]}, "run_times": {"this_property": ["r²SCAN single point with independent-particle optics (8 atoms, 768 k-points, 384-point k-mesh for the optics, 129 bands, k·p interpolation between the k-points, spin-polarised): 3.0 min on 4 vCPUs (AMD EPYC)."]}}